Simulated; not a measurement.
{"formula": "Sc5MnCo6", "space_group": "Immm", "property": "magnetic ground state among collinear orders", "method": {"name": "r²SCAN", "program": "dft", "known_error": "On metals of V to Ni other than oxides and halides in our tests, it told rightly whether a magnet has a net moment or is an antiferromagnet in 82 of 96, made strong magnets' net moments 14% too large on average, and gave moments to 13 of 22 that have no magnetic order. Its competing phases and elements may have used any of our builds. Put on one zero, their energies agreed within 0.13 meV per atom in nine of ten, but about one magnetic run in fifty ended in another state."}, "notes": ["The moments are spins alone, and a site's is that within a sphere whose radius is about 0.4 of its atom's shortest bond.", "A label such as Sc1 counts that element's sites, in the structure's order.", "The polarisation is averaged over about 0.1 eV.", "Moments that are too large can reverse the polarisation's sign, as they do in iron.", "r²SCAN puts the magnetic metals Cr, Fe and Co too low in energy beside many of their compounds, so one that has been made can seem unstable, most of all where that element is among its competing phases.", "In our tests r²SCAN made most magnetic metals' net moments too large, a few by over half. A weak moment can be several times too large, and even a large one may not be real."], "caution": "Some of these results are doubtful; see the notes after them.", "structure": {"cell": {"a": 4.35, "b": 6.194, "c": 13.085}, "sites": [["Sc", "2a", 0, 0, 0], ["Sc", "4i", 0, 0, 0.3393], ["Sc", "4j", 0.5, 0, 0.1685], ["Mn", "2d", 0.5, 0, 0.5], ["Co", "4h", 0, 0.2414, 0.5], ["Co", "8l", 0, 0.2561, 0.162]], "relaxed_in": "r²SCAN", "starting_structure": "a calculated one from the Alexandria database"}, "values": {"magnetic_order": "ferromagnetic", "kind_of_order_is_decided_in_this_method": true, "net_moment_μB_per_formula_unit": 5.59, "magnetisation_T": 0.37, "site_moments_μB": {"Sc1": -0.38, "Sc2": -0.36, "Sc3": -0.37, "Mn": 3.37, "Co1": 1.14, "Co2": 1.09}, "spin_polarisation_at_fermi_level_percent": 10, "list_of_orders": [{"order": "parallel spins", "energy_meV_per_magnetic_atom": 0}, {"order": "spins opposed in none of the Co1–Mn pairs at 2.64 Å, none of the Co1–Co1 pairs at 3.20 Å and all of the Co1–Mn pairs at 6.74 Å", "energy_meV_per_magnetic_atom": 22}, {"order": "spins opposed in none of the Co1–Mn pairs at 2.64 Å, all of the Co1–Co1 pairs at 3.20 Å and half of the Co1–Mn pairs at 6.74 Å", "energy_meV_per_magnetic_atom": 42}, {"order": "spins opposed in all of the Co1–Mn pairs at 2.64 Å, none of the Co1–Co1 pairs at 3.20 Å and none of the Co1–Mn pairs at 6.74 Å", "energy_meV_per_magnetic_atom": 201}]}, "ground_state": {"method": "r²SCAN", "program": "dft", "energy_above_hull_meV_per_atom": 48}, "notes_on_the_results": {"notes": ["By their coarse meshes of k-points, the list's energies can be several meV off.", "The opposed moments on Sc are too small to count in the order's name, and over 0.5 μB they would make it ferrimagnetic.", "This is the lowest state found from 19 collinear starts. The list's distances and energies, per Mn or Co atom, are from rougher runs with fewer k-points, on the structure relaxed from parallel spins. With the two compared states relaxed and with the full k-points, the best other state lies 14.8 meV per Mn or Co atom higher. The list leaves out further states, from +58 up.", "The best other state, which lay at +22 meV per Mn or Co atom in the rougher runs, has relaxed into a structure that differs from the ground state's by a strain of up to 1.9% and shifts of up to 0.04 Å. A start with parallel spins that is relaxed from there reaches no clearly lower form."]}}